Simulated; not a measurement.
{"formula": "GdCu2InO4", "space_group": "P-3m1", "property": "magnetic ordering temperature, exchange couplings and magnons", "method": {"name": "r²SCAN fit to collinear orders' energies, with a classical Monte Carlo", "program": "The DFT code and UppASD 6.0.2", "known_error": "Our tests had too few crystals with such spins to give its error."}, "notes": ["These values belong to the calculated collinear order, which may well not be the real one, and another order would have others.", "The couplings are from the energies of collinear orders, with the relaxed crystal held. 14 runs were made, in cells of up to 32 atoms. The k-meshes have 40 to 144 points.", "The model leaves out anisotropy, which can hold a collinear order against a small gain.", "The Curie–Weiss temperature is much rougher than an ordering temperature, and can have the wrong sign where couplings compete.", "A coupling's neighbours are the number of such pairs that an atom of its first site has, on average.", "With the same couplings, quantum spins S would have mean-field and Curie–Weiss temperatures (S + 1)/S times as large as these classical ones.", "The model leaves out the spins' dipolar energy, which matters where they order at a few kelvin.", "The remaining notes are on the crystal's structure and ground state.", "r²SCAN binds monovalent Cu in oxides too weakly against divalent Cu and the metal, by about 0.1 eV for each Cu atom in our test against measurement. So it makes Cu₂O unstable against CuO and Cu, though the real one is stable.", "The gap of an oxide of Zn, Cd, In or tetravalent Sn in r²SCAN is often half the real one.", "r²SCAN can choose the wrong magnetic order, or give one to a crystal that really has none."], "caution": "Some of these results are doubtful; see the notes after them.", "structure": {"cell": {"a": 3.47, "c": 11.423}, "sites": [["Gd", "1a", 0, 0, 0], ["Cu", "2d", "1/3", "2/3", 0.2548], ["In", "1b", 0, 0, 0.5], ["O", "2d", "1/3", "2/3", 0.0966], ["O", "2d", "1/3", "2/3", 0.4142]], "relaxed_in": "r²SCAN", "starting_structure": "a calculated one from the Open Quantum Materials Database"}, "values": {"neel_temperature_K": null, "mean_field_temperature_K": null, "curie_weiss_temperature_K": -34, "model_keeps_the_order": false, "magnon_bandwidth_meV": null, "mean_spins_with_what_they_induce_μB": {"Gd": 7.0}, "chief_couplings": [{"pair": "Gd–Gd", "distance_Å": 3.47, "neighbours": 6, "spins": "67% opposed", "J_meV": -1.45}, {"pair": "Gd–Gd", "distance_Å": 6.01, "neighbours": 6, "spins": "67% opposed", "J_meV": -0.01}, {"pair": "Gd–Gd", "distance_Å": 6.94, "neighbours": 6, "spins": "parallel", "J_meV": 0.0}, {"pair": "Gd–Gd", "distance_Å": 11.42, "neighbours": 2, "spins": "opposed", "J_meV": 0.0}]}, "ground_state": {"method": "r²SCAN", "program": "dft", "energy_above_hull_meV_per_atom": 58, "magnetic_order": "antiferromagnetic"}, "notes_on_the_results": {"notes": ["They are fitted to E = −Σ J e·e over pairs of unit vectors, so a positive J favours parallel spins. There are 4 couplings, out to 11.4 Å, which take in those of longer bonds. The fit misses the energies by 0.00 meV per spin, where those energies span 5.8 meV per spin.", "All of one atom's couplings add up to: Gd +2.90 meV. In such a sum each counts as positive where it favours this order. In the model, parallel spins lie 5.8 meV per spin above this order, with the structure held.", "Cooled in UppASD, the model ends in a spiral or canted state, 0.70 meV per spin below this order. That gain is 32.5% of the cooled state's energy. In that state the Gd–Gd pairs at 3.47 Å that are parallel in this order have a mean cosine of −0.50, and the Gd–Gd pairs at 3.47 Å that are opposed in this order have a mean cosine of −0.50.", "In a classical Monte Carlo (UppASD) the cooled state orders at 5.1 K, against 17 K in mean field. Since that state isn't the collinear order that was calculated, neither of its temperatures is given as a value. In one direction its order has next to no stiffness, since its layers or chains are hardly coupled or since couplings cancel, and a lone layer or chain of such spins never quite orders. So the Monte Carlo's figure is only an estimate: the temperature at which the order spreads across the finite sample that was simulated, or across one of its layers. Whether and where the real crystal orders would depend on its anisotropy and on quantum fluctuations, which are left out."]}, "run_times": {"this_property": ["r²SCAN single point, 12 runs (spin-polarised): from 10 s (16 atoms, 80 k-points) to 55 s (32 atoms, 48 k-points) on 16 vCPUs (Intel Xeon), summing to 6.0 min.", "r²SCAN single point, 2 runs (16 atoms, 144 k-points, spin-polarised): 23 to 26 s each on 4 vCPUs (Intel Xeon).", "UppASD, classical Heisenberg Monte Carlo temperature scan with the model's ground state (2 spins and 20 couplings per cell, supercells of some thousands of spins): 38 s on 16 vCPUs (Intel Xeon).", "Together these used 1.8 vCPU-hours."]}}